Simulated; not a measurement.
{"formula": "ZnTiV(PO4)3", "space_group": "Cc", "property": "effective masses", "method": {"name": "r²SCAN+U without spin–orbit coupling or phonons, as the bare bands' conductivity masses, averaged over each edge's carriers at 300 K", "program": "The DFT code and BoltzTraP2 26.3.1"}, "notes": ["A carrier's mass is the harmonic mean over directions.", "The distance to the next band is the least at one k-point, among the states within 0.1 eV of the edge.", "A density-of-states mass is that of one band with both spins which would hold as many carriers.", "The moments are held in their order, which a real crystal may have lost at 300 K. Another order, even of nearly the same energy, can halve or double a heavy mass.", "Values are capped at 50 mₑ. A heavier mass is only rough, and the interpolation's noise can make it far too light.", "These masses can depend strongly on the U, and with the same U two codes differed by a quarter in one of our tests. Real carriers in such a crystal may hop as small polarons, which are left out.", "Coordinates of k are in the reciprocal axes of the conventional cell.", "The remaining notes are on the crystal's structure and ground state.", "The crystal's structure is within 0.1 Å of space group R3c.", "In our tests on oxides, the gap in r²SCAN with a U missed measured ones by 0.5 eV on average, and was about as often too wide as too narrow.", "r²SCAN+U can choose the wrong magnetic order, or give one to a crystal that really has none.", "With a U, an order of the d orbitals can distort a crystal far more than it really does."], "caution": "Some of these results are doubtful; see the notes after them.", "values": {"electron_mass_mₑ": 34, "electron_masses_by_direction_mₑ": {"at 5° from c": 21, "at 5° from the normal to the bc plane": 40, "along b": "over 50"}, "electron_density_of_states_mass_mₑ": 11, "effective_density_of_conduction_states_at_300_K_per_cm3": 9.8e+20, "conduction_bottom_at": "zone-boundary point k = (1, 0, 0)", "distance_to_the_next_conduction_band_of_its_spin_eV": 0.0, "distance_to_the_conduction_bottom_of_the_other_spin_eV": 0.06, "hole_mass_mₑ": 9.0, "hole_masses_by_direction_mₑ": {"at 12° from c": 6.7, "along b": 6.7, "at 12° from the normal to the bc plane": 32}, "hole_density_of_states_mass_mₑ": 4.5, "effective_density_of_valence_states_at_300_K_per_cm3": 2.4e+20, "valence_top_at": "zone-boundary point k = (1, 0, 0)", "distance_to_the_next_valence_band_of_its_spin_eV": 0.02, "distance_to_the_valence_top_of_the_other_spin_eV": 1.89}, "structure": {"cell": {"a": 14.546, "b": 8.54, "c": 8.483, "beta": 124.5}, "sites": [["Zn", "4a", 0, 0.2484, 0], ["Ti", "4a", 0.1471, 0.2502, 0.857], ["V", "4a", 0.3618, 0.2479, 0.6433], ["P", "4a", 0.1075, 0.3984, 0.4582], ["P", "4a", 0.2533, 0.0444, 0.2479], ["P", "4a", 0.4013, 0.3964, 0.0458], ["O", "4a", 0.0188, 0.326, 0.2625], ["O", "4a", 0.0878, 0.4221, 0.9454], ["O", "4a", 0.0973, 0.3431, 0.6213], ["O", "4a", 0.1591, 0.1488, 0.088], ["O", "4a", 0.1949, 0.0608, 0.8143], ["O", "4a", 0.2193, 0.355, 0.5003], ["O", "4a", 0.2865, 0.3482, 0.002], ["O", "4a", 0.3074, 0.0542, 0.6746], ["O", "4a", 0.3446, 0.1489, 0.4075], ["O", "4a", 0.414, 0.339, 0.8928], ["O", "4a", 0.4191, 0.4248, 0.5619], ["O", "4a", 0.4876, 0.3225, 0.2447]], "relaxed_in": "r²SCAN+U (U = 1.4 eV on Ti and 1 eV on V)", "starting_structure": "a calculated one from the Materials Project"}, "ground_state": {"method": "r²SCAN+U", "program": "dft", "energy_above_hull_meV_per_atom": 16, "magnetic_order": "ferromagnetic", "kind_of_order_is_decided_in_this_method": false}, "notes_on_the_results": {"notes": ["Electrons, whose edge lies at the zone-boundary point k = (1, 0, 0): 20.6 mₑ at 5° from c, 39.5 at 5° from the normal to the bc plane and 67 along b, with a harmonic mean of 33.8. Their density-of-states mass, that of one band with both spins which would hold as many carriers as all their valleys do, is 11.5 mₑ. At the edge's own wavevector, the next band of its spin lies 0.08 eV higher. Among the states within 0.1 eV of the edge, that vertical distance falls to zero. The other spin's edge lies about 0.06 eV higher.", "The gap of these bands, 1.32 eV, is well under HSE06's, 2.58, but HSE06 can overstate the gaps of such compounds, so either may be the nearer.", "The remaining notes are on the crystal's structure and ground state.", "The crystal's relaxation began in space group R3c with 36 atoms in the primitive cell, and didn't keep that symmetry.", "The magnetic order is undecided, since the lowest states are too close to rank with confidence.", "The gap depends on the order: in r²SCAN+U and on the same k-points, another state, with opposed spins and no net moment, has a gap that is 0.09 eV wider."], "on_the_method": {"known_error": "We have no test on magnets or on bands as narrow as its electrons' and holes', whose masses depend strongly on the functional and the U, and whose real carriers often hop as small polarons."}}, "run_times": {"this_property": ["r²SCAN+U single point with band energies, 5 runs (36 atoms, 128 k-points, spin-polarised): from 64 s (bands at 39 k-points) to 5.6 min (bands at 320 k-points) on 16 vCPUs (AMD EPYC), summing to 18 min.", "BoltzTraP2, band interpolation and Boltzmann transport (36 atoms, 18 bands, 325 irreducible k-points): 7 s on 4 vCPUs (Intel Xeon).", "Together these used 4.8 vCPU-hours."]}}